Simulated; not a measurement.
{"formula": "IrB", "space_group": "Cmcm", "property": "electron–phonon coupling and superconductivity", "method": {"name": "Harmonic phonons and their coupling to the electrons by linear response in PBEsol, with spin–orbit coupling, and then the isotropic Eliashberg equations, with an assumed μ* of 0.13, the conventional value (arXiv:cond-mat/9604124), which we take at the phonons' root mean square energy", "program": "dft", "known_error": "In our tests on 11 heavy superconductors it gave 0.4 to 3.4 times the measured transition temperatures, and typically 0.8 times."}, "notes": ["The mesh of phonons stands for a supercell 11 Å wide. The electrons' smearing of 0.4 eV, with which the phonons were calculated, can hide a weak charge-density wave. For the sums over the Fermi surface, the phonons and their coupling were interpolated onto a much denser mesh.", "With an eighth of the points on the mesh for the Fermi surface, λ comes out within 1%. The full mesh's density of states is within 3% of the converged one. The phonons' own mesh wasn't refined. At q = (0, 0, 0.5), q = (0, 1, 0.5) and q = (0.5, 0.5, 0.5) in the reciprocal axes of the cell that is given, where a distortion would double the primitive cell, the phonons are merely interpolated, so an instability there could be missed.", "A transition temperature of zero means that none was found down to 0.1 K.", "It's in PBEsol since we don't run r²SCAN's linear response with spin–orbit coupling."], "caution": "Some of these results are doubtful; see the notes after them.", "values": {"electron_phonon_coupling_lambda": 0.15, "lambda_by_the_element_that_moves": {"Ir": 0.12, "B": 0.03}, "three_lowest_branches_share_of_lambda_percent": 63, "most_strongly_coupled_share_of_the_zone_that_gives_half_of_lambda_percent": 18, "superconducting_temperature_K": 0.0, "superconducting_temperature_at_other_mu_star_K": {"0.10": 0, "0.16": 0}, "superconducting_temperature_anisotropic_K": 0.0, "sommerfeld_coefficient_with_phonon_enhancement_mJ_per_K2_per_mol_of_formula_units": 0.61, "states_of_both_spins_at_fermi_level_per_eV_per_atom": 0.11, "plasma_energy_eV": 3.4, "root_mean_square_fermi_speed_1e6_m_per_s": 0.66, "coupling_weighted_logarithmic_mean_phonon_energy_meV": 16, "coupling_weighted_root_mean_square_phonon_energy_meV": 34, "lambda_times_mean_square_phonon_energy_meV2": 170, "phonon_energy_below_which_half_of_lambda_lies_meV": 13, "highest_phonon_energy_meV": 90}, "structure": {"cell": {"a": 3.984, "b": 5.853, "c": 3.944}, "sites": [["Ir", "4c", 0, 0.2466, 0.25], ["B", "4c", 0, 0.6057, 0.25]], "relaxed_in": "r²SCAN", "starting_structure": "a calculated one from the Open Quantum Materials Database"}, "ground_state": {"method": "r²SCAN", "program": "dft", "energy_above_hull_meV_per_atom": 0, "magnetic_order": "none"}, "notes_on_the_results": {"notes": ["The values aren't for the structure given, but for the one to which it relaxes again in PBEsol without spin–orbit coupling, where its volume is 3.3% smaller and its cell's proportions change by 4%.", "The remaining notes are on the crystal's structure and ground state.", "Learned potentials relaxed some other structures of this formula and put them higher, and DFT didn't calculate them, so one may still be lower."]}, "run_times": {"this_property": ["PBEsol single point (4 atoms, 192 k-points): 4 s on 4 vCPUs (AMD EPYC).", "PBEsol relaxation (4 atoms, 896 k-points, 8 steps): 11 s on 4 vCPUs (AMD EPYC).", "PBEsol relaxation (4 atoms, 4,608 k-points, 7 steps): 13 s on 16 vCPUs (AMD EPYC).", "PBEsol+SOC DFPT electron–phonon coupling with its ground state, Boltzmann resistivity and Eliashberg equations (4 atoms, 972 k-points, 36-point q-mesh, 18,432-point fine k- and q-mesh): 35 min on 60 vCPUs (Intel Xeon).", "Together these used 35 vCPU-hours."]}}